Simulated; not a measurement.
{"formula": "MnSbS2Br", "space_group": "C2/m", "property": "magnetic ground state among collinear orders", "method": {"name": "r²SCAN+rVV10", "program": "dft", "known_error": "On insulators without a U in our tests, it told rightly whether a magnet has a net moment or is an antiferromagnet in 124 of 135, missed measured ordered moments by 0.4 μB on average, and gave an order to 9 of 22 that really have none. Its competing phases and elements may have used one too. Put on one zero, their energies agreed within 0.13 meV per atom in nine of ten, but about one magnetic run in fifty ended in another state."}, "notes": ["The moments are spins alone, and a site's is that within a sphere whose radius is about 0.4 of its atom's shortest bond.", "A label such as Mn1 counts that element's sites, in the structure's order.", "The values with spin–orbit coupling rest on a further run, with no atom moved and the spins started along c. All the others leave it out.", "Without a U, the gap in r²SCAN+rVV10 of a compound with moments on an open d shell can be several times too narrow."], "caution": "Some of these results are doubtful; see the notes after them.", "values": {"magnetic_order": "antiferromagnetic", "kind_of_order_is_decided_in_this_method": true, "net_moment_μB_per_formula_unit": 0.0, "site_moments_μB": {"Mn1": [4.28, -4.28], "Mn2": [4.38, -4.38]}, "with_spin_orbit": {"sizes_of_spin_moments_μB": {"Mn": {"from": 4.28, "to": 4.38}}}, "without_it_on_the_same_k_points": {"sizes_of_spin_moments_μB": {"Mn": {"from": 4.28, "to": 4.38}}}, "list_of_orders": [{"order": "the ground state's order (spins opposed in all of the Mn1–Mn1 pairs at 3.84 Å, all of the Mn2–Mn2 pairs at 3.84 Å, all of the Mn1–Mn2 pairs at 4.76 Å and half of the Mn1–Mn1 pairs at 6.58 Å)", "energy_meV_per_magnetic_atom": -27}, {"order": "spins opposed in none of the Mn1–Mn1 pairs at 3.84 Å, none of the Mn2–Mn2 pairs at 3.84 Å, all of the Mn1–Mn2 pairs at 4.76 Å and all of the Mn1–Mn1 pairs at 6.58 Å", "energy_meV_per_magnetic_atom": -26}, {"order": "spins opposed in none of the Mn1–Mn1 pairs at 3.84 Å, none of the Mn2–Mn2 pairs at 3.84 Å, all of the Mn1–Mn2 pairs at 4.76 Å and none of the Mn1–Mn1 pairs at 6.58 Å", "energy_meV_per_magnetic_atom": -23}, {"order": "parallel spins", "energy_meV_per_magnetic_atom": 0}]}, "structure": {"cell": {"a": 12.559, "b": 3.84, "c": 9.47, "beta": 91.63}, "sites": [["Mn", "2a", 0, 0, 0], ["Mn", "2c", 0, 0, 0.5], ["Sb", "4i", 0.2908, 0, 0.1921], ["S", "4i", 0.0728, 0, 0.7571], ["S", "4i", 0.361, 0, 0.9489], ["Br", "4i", 0.3655, 0, 0.5672]], "relaxed_in": "r²SCAN+rVV10", "starting_structure": "a measured one from the Crystallography Open Database"}, "ground_state": {"method": "r²SCAN+rVV10", "program": "dft", "energy_above_hull_meV_per_atom": 0}, "notes_on_the_results": {"notes": ["By their coarse meshes of k-points, the list's energies can be several meV off.", "Spins are opposed in all of the Mn1–Mn1 pairs at 3.84 Å and in all of the Mn2–Mn2 pairs at 3.84 Å.", "This is the lowest state found from 12 collinear starts. The list's distances and energies, per Mn, are from rougher runs with fewer k-points, on the structure relaxed from parallel spins. With the two compared states relaxed and with the full k-points, this state lies 28 meV per Mn below parallel spins. The list leaves out further states, from −19.5 up."]}}